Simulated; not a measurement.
{"formula": "CaTe2", "space_group": "Pa-3", "property": "point defect", "of": {"defect": "interstitial H"}, "method": {"name": "HSE06 supercell at one k-point, with the atoms held where r²SCAN+rVV10 left them after a search in PBEsol, and corrected for its size", "program": "VASP 6.6.1, with our DFT code for the band gap and the permittivities, and pydefect 0.10.1 for the correction"}, "notes": ["Charges from +1 to −1 were calculated, in a supercell of 48 atoms whose images lie 13.0 Å apart. There, at one mean-value k-point, away from Γ, VASP relaxed ten defect structures with PBEsol, and then, with r²SCAN+rVV10, the best at each charge that the defect held. A relaxation stops, often at its first step in the second functional, once it is predicted to gain under 4 meV more in the first or 8 meV in the second, and that gain is counted. One that runs out of steps may have up to 50 meV left. The size correction (after Kumagai and Oba) uses a static permittivity of 8.9.", "Only the nearest neighbours are listed, so longer bonds may be left out.", "The remaining notes are on the crystal's structure and ground state.", "The gap in r²SCAN+rVV10 is typically 20 to 30% too narrow, by our tests.", "With spin–orbit coupling a gap in r²SCAN+rVV10 is usually too narrow, so it needn't be nearer the real one than the gap without."], "caution": "Some of these results are doubtful; see the notes after them.", "structure": {"cell": {"a": 7.522}, "sites": [["Ca", "4a", 0, 0, 0], ["Te", "8c", 0.3937, 0.3937, 0.3937]], "relaxed_in": "r²SCAN+rVV10", "starting_structure": "a guess, made by putting other elements into another crystal's structure, and relaxing or resizing it with learned potentials"}, "values": {"host_band_gap_eV": 2.59, "stable_charges": [1, -1], "further_charges_may_be_stable": true, "transition_levels": [{"charges": "+1/-1", "above_valence_band_eV": 1.21, "below_conduction_band_eV": 1.38}]}, "ground_state": {"method": "r²SCAN+rVV10", "program": "our DFT code", "energy_above_hull_meV_per_atom": 86, "magnetic_order": "none"}, "notes_on_the_results": {"notes": ["VASP then ran HSE06 on three of the defect's structures and on the perfect cell, with the atoms held. Those are the states that were stable in r²SCAN or might become so, and the hybrid hasn't tested any other charge. The valence-band top is the perfect cell's highest level, moved by r²SCAN's step from its k-point to the true top, and the gap of 2.6 eV is HSE06's by our DFT code. These values leave out spin–orbit coupling, which narrows the ground state's gap by 0.12 eV.", "As the Fermi level rises through the gap, the defect's charge goes from +1 to −1. (+1/−1) lies 1.21 eV above the valence-band top and 1.38 eV below the conduction-band bottom. It takes more than one electron at once, but there the charge 0 lies 0.09 eV higher, so near that a negative U isn't shown.", "Counting from the valence-band top, the study from r²SCAN+rVV10's energies, in the same gap, has (+1/−1) at 1.15 eV.", "At a charge of +1, it has 1 Te at 1.71 Å. At a charge of −1, it has 1 Te at 1.74 Å.", "HSE06 often makes so wide a gap too narrow, by a few tenths of an eV or, in the widest, by over 2 eV, so levels may lie further from one edge or both than is given, and one just inside the true gap may be missed.", "The remaining notes are on the crystal's structure and ground state.", "Another structure of this formula, one built by analogy with a form of BaTe₂, in space group I4/mcm, lies 40 meV per atom below the crystal."], "on_the_method": {"known_error": "This sort of defect wasn't checked systematically, but donors' levels deeper than 0.1 eV were 0.3 eV from measured ones on average, and anion vacancies' 0.5 eV."}}, "run_times": {"this_property": ["Our DFT code, r²SCAN single point, 2 runs (12 atoms): 3 s (3×3×3 k-mesh) and 4 s (5×5×5 k-mesh) on 4 vCPUs (AMD EPYC).", "Our DFT code, r²SCAN single point with band energies, 4 runs (12 atoms): from 5 s (3×3×3 k-mesh, bands at 17 k-points) to 7 s (54 k-points, bands at 4 k-points) on 4 vCPUs, summing to 25 s.", "Our DFT code, HSE06 single point with band energies (12 atoms, 3×3×3 k-mesh, bands at 3 k-points): 71 s on 16 vCPUs (Intel Xeon).", "Our DFT code, r²SCAN DFPT Γ-point phonons, permittivity and Born charges with their ground state (12 atoms, 32 k-points, further k-points of its own for the field's response): 58 s on 16 vCPUs (Intel Xeon).", "pydefect, finite-size charge corrections, 12 runs: 1 to 2 s each on 4 vCPUs (AMD EPYC), summing to 21 s.", "Its runs, timed or not, include those on the perfect crystal, and the semilocal search for the defect's structures."]}}